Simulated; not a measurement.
{"formula": "LaBr3", "space_group": "P6_3/m", "property": "the gap and the moments in a hybrid functional", "method": {"name": "a hybrid functional, starting from the crystal as relaxed in r²SCAN+rVV10", "program": "dft", "settings": {"hybrid": "B3LYP"}, "run_in": "B3LYP", "as_run": ["The DFT code calculated the crystal as relaxed in r²SCAN+rVV10, with no atom moved, in B3LYP, which has 20% exact exchange at every range, with parameters fitted to molecules."], "in_general": "Bands and any moments are made self-consistent in the hybrid from the ground state's magnetic order, with atoms held and without spin–orbit coupling. The less a crystal screens, the more exact exchange it needs. In our tests against 125 nonmagnetic solids' measured gaps, HSE06 was mostly nearer where PBE0 gave under 5 eV, which averaged 0.5 too wide. PBE0 was nearer above. Beyond 6.5 eV both fell short. The DFT code gives the levels and the moments, and our own scripts find the band edges among them."}, "notes": ["The DFT code calculated the crystal as relaxed in r²SCAN+rVV10, with no atom moved, in B3LYP, which has 20% exact exchange at every range, with parameters fitted to molecules."], "values": {"band_gap_by_B3LYP_in_eV": 5.04}, "structure": {"cell": {"a": 7.964, "c": 4.509}, "sites": [["La", "2c", "1/3", "2/3", 0.25], ["Br", "6h", 0.3841, 0.086, 0.25]], "relaxed_in": "r²SCAN+rVV10", "starting_structure": "a measured one from the Crystallography Open Database"}, "notes_on_the_results": {"notes": ["Band gap (B3LYP): 5.04 eV, direct, at Γ. r²SCAN+rVV10's own gap is 3.61 eV, and direct."]}, "run_times": {"this_calculation": ["B3LYP single point with band energies (8 atoms, 36 k-points, bands at 3 k-points): 10 s on 16 vCPUs (AMD EPYC)."]}}